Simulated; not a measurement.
{"formula": "Ca8ZnSn2", "space_group": "C2/m", "property": "Mössbauer parameters", "of": {"nucleus": "119Sn"}, "method": {"name": "r²SCAN", "program": "dft", "known_error": "These runs use the DFT code's usual PAW data, as the ground state did."}, "notes": ["The parameters are for atoms at rest. Velocities are for the γ ray of 23.87 keV. The splitting has the sign of eQVzz, for the excited level's tabulated quadrupole moment Q of −132 mb (Stone, IAEA, INDC(NDS)-0833, 2021).", "The hyperfine field rests on the calculated magnetic order, leaves out its orbital and dipolar parts, and isn't given as a value. At Sb in Pd₂MnSb it was 15% too large (Phys. Rev. C 13, OSTI 7362589).", "The isomer shift is against CaSnO₃ or SnO₂, from the density at the nucleus by a straight line that is fitted to the measured shifts of 27 sites. How well it ranks similar crystals hasn't been tested.", "Spin–orbit coupling is left out, which can move the gradients at and beside Sn. In our tests it moved some heavy elements' by next to nothing, and Bi's in Bi₂Se₃ by over half.", "The gradients are those of the magnetic state, whose order, uneven filling of the orbitals or slight distortion can give a site a gradient or an asymmetry that the structure's symmetry forbids.", "Where the asymmetry is near 1, the signs and Vzz's axis say little.", "The remaining notes are on the crystal's structure and ground state.", "r²SCAN can give a metal moments that are too large, or that the real one lacks, and can choose the wrong order."], "caution": "The crystal's structure or ground state is in some doubt; see the notes after the results.", "values": {"sites": {"Sn": {"isomer_shift_mm_per_s": 1.84, "quadrupole_splitting_mm_per_s": -0.49, "Vzz_1e21_V_per_m2": 5.25, "asymmetry": 0.87, "Vzz_axis": "towards a neighbouring Ca", "contact_hyperfine_field_T": null}}}, "structure": {"cell": {"a": 19.348, "b": 5.286, "c": 7.322, "beta": 106.78}, "sites": [["Ca", "4i", 0.0942, 0, 0.4378], ["Ca", "4i", 0.1559, 0, 0.9535], ["Ca", "4i", 0.2927, 0, 0.7035], ["Ca", "4i", 0.4728, 0, 0.2099], ["Zn", "2a", 0, 0, 0], ["Sn", "4i", 0.3124, 0, 0.2864]], "relaxed_in": "r²SCAN", "starting_structure": "a calculated one from the Alexandria database"}, "ground_state": {"method": "r²SCAN", "program": "dft", "energy_above_hull_meV_per_atom": 42, "magnetic_order": "ferromagnetic", "kind_of_order_is_decided_in_this_method": false}, "notes_on_the_results": {"notes": ["At Sn the calculation gives a contact hyperfine field of +10.4 T, counted as positive along the crystal's net spin moment.", "By Löwdin's projections in the DFT code, Sn's valence shell holds 1.47 s and 3.71 p electrons, of which the p orbital along the axis of Vzz holds 1.21 electrons, and the two across it 1.25 each on average. These counts move charge from anions to cations, so they compare only between sites with like neighbours, and to about 0.03 electron. In our tests an imbalance of under 0.2 electron followed the gradient poorly. In a few test crystals an s electron was worth about +3.6 mm/s of shift, and a p electron −0.4.", "The remaining notes are on the crystal's structure and ground state.", "The magnetic order is undecided, since the lowest states are too close to rank with confidence."]}, "run_times": {"this_property": ["r²SCAN single point with electric field gradients (11 atoms, 576 k-points, spin-polarised): 3.2 min on 16 vCPUs (Intel Xeon).", "r²SCAN single point with electric field gradients on a coarser k-mesh as a check (11 atoms, 240 k-points, spin-polarised): 67 s on 16 vCPUs (Intel Xeon).", "r²SCAN single point, 2 runs (11 atoms, 288 k-points, spin-polarised): 89 s to 1.9 min each on 16 vCPUs (AMD EPYC).", "Together these used 2.1 vCPU-hours."]}}